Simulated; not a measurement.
{"formula": "MgTi2O4", "space_group": "Imma", "property": "phonon spectrum", "method": {"name": "harmonic phonons by finite displacements in r²SCAN+U", "program": "The DFT code for the forces and phonopy 4.13 for the interpolation, with our own scripts for the force constants and sums", "known_error": "In our tests of r²SCAN on magnetic insulators, mostly with a U, the highest optical frequency at Γ, without any longitudinal shift, was typically 1% from the measured one and at worst 35% (17 crystals), and the entropy, which lacks the spins' part, up to 22% too low (4)."}, "notes": ["The force constants are from frozen waves at 5 distinct wavevectors, on a superlattice that is at least 11 Å across.", "Its magnetic state has less symmetry than its space group, as has any distortion that comes with it, which can split modes, and where it makes two kinds of one named point, the softer is listed.", "The LO–TO splitting is from Born charges and ε∞ found by perturbation theory with PBEsol+U, on the crystal as relaxed in PBEsol+U, with a U of 4 eV on Ti, so the longitudinal modes and the highest frequency are less sure than the rest.", "The optical frequencies at Γ are without the shift of the longitudinal modes.", "The sums over the modes are given whether or not the crystal survives to each temperature, and leave out anharmonicity, thermal expansion and the spins' part.", "An instability between the calculated wavevectors could be missed, as could a weak one to a uniform strain.", "The Debye temperature is that of a Debye spectrum with the same mean frequency, and can lie far from the usual one, which rests on the sound waves.", "The dispersion's lines are in the reciprocal axes of the conventional cell, and run from Γ up to the wave that doubles the primitive cell. A point with * is interpolated, which is least sure for the lowest branches, and can make a real mode imaginary. At ζ = 0 the longitudinal modes have their shift for that direction.", "Wavevectors q are in the reciprocal axes of the conventional cell.", "The remaining notes are on the crystal's structure and ground state.", "r²SCAN+U can choose the wrong magnetic order, or give one to a crystal that really has none.", "A U can give moments to a compound with one d electron that really has none, as it does the metal SrVO₃, and VO₂, whose ions really pair."], "values": {"has_imaginary_modes": false, "highest_frequency_cm-1": 776, "optical_frequencies_at_gamma_cm-1": [155, 174, 175, 185, 193, 200, 205, 210, 245, 282, 285, 307, 314, 354, 364, 367, 368, 372, 374, 383, 391, 397, 407, 412, 430, 434, 443, 454, 476, 489, 503, 505, 524, 542, 555, 573, 576, 656, 685], "highest_longitudinal_frequency_at_gamma_cm-1": 776, "frequencies_at_zone_boundary_cm-1": {"q = (0, 1/2, 1/2)": [71, 116, 122, 155, 157, 173, 184, 220, 245, 246, 249, 284, 303, 320, 330, 335, 339, 347, 355, 358, 367, 375, 379, 386, 398, 401, 402, 413, 414, 450, 459, 463, 479, 491, 507, 543, 558, 564, 617, 643, 692, 718], "q = (0, 0, 1)": [79, 122, 135, 146, 174, 203, 220, 233, 250, 252, 269, 281, 283, 299, 304, 316, 332, 347, 349, 373, 383, 389, 394, 394, 404, 409, 412, 413, 420, 447, 461, 473, 479, 494, 514, 524, 527, 563, 622, 639, 685, 736], "q = (1/2, 0, 1/2)": [91, 121, 124, 127, 166, 179, 205, 217, 236, 238, 247, 252, 291, 303, 308, 323, 344, 353, 353, 362, 364, 376, 389, 391, 400, 415, 416, 434, 444, 444, 445, 465, 493, 497, 518, 532, 546, 583, 624, 642, 678, 687], "q = (1/2, 1/2, 0)": [125, 125, 156, 156, 192, 192, 204, 204, 232, 232, 252, 252, 284, 284, 333, 333, 356, 356, 364, 364, 382, 382, 388, 388, 400, 400, 411, 411, 426, 426, 460, 460, 467, 467, 514, 514, 596, 596, 648, 648, 656, 656]}, "dispersion_cm-1": {"(ζ, 0, 0)": {"ζ = 0": [0, 0, 0, 170, 174, 178, 185, 193, 200, 205, 210, 245, 282, 285, 307, 314, 354, 367, 368, 372, 374, 383, 388, 391, 407, 413, 430, 434, 443, 454, 469, 476, 503, 505, 524, 542, 555, 573, 576, 656, 669, 685], "ζ = 1/2*": [61, 124, 146, 163, 177, 185, 198, 200, 204, 225, 238, 266, 282, 295, 315, 349, 355, 356, 357, 370, 371, 377, 387, 390, 391, 414, 420, 421, 423, 451, 458, 468, 493, 518, 528, 529, 531, 569, 642, 644, 660, 674], "ζ = 1": [79, 122, 135, 146, 174, 203, 220, 233, 250, 252, 269, 281, 283, 299, 304, 316, 332, 347, 349, 373, 383, 389, 394, 394, 404, 409, 412, 413, 420, 447, 461, 473, 479, 494, 514, 524, 527, 563, 622, 639, 685, 736]}, "(0, ζ, 0)": {"ζ = 0": [0, 0, 0, 155, 175, 185, 191, 200, 205, 210, 224, 245, 282, 285, 307, 314, 354, 364, 367, 368, 372, 383, 384, 397, 407, 413, 430, 431, 434, 454, 458, 476, 489, 503, 524, 542, 555, 573, 576, 656, 685, 712], "ζ = 1/2*": [47, 118, 144, 169, 171, 178, 189, 210, 223, 223, 252, 274, 298, 327, 331, 333, 343, 351, 362, 364, 370, 373, 387, 396, 399, 400, 409, 423, 429, 430, 442, 459, 483, 484, 517, 524, 565, 566, 629, 653, 677, 707], "ζ = 1": [79, 122, 135, 146, 174, 203, 220, 233, 250, 252, 269, 281, 283, 299, 304, 316, 332, 347, 349, 373, 383, 389, 394, 394, 404, 409, 412, 413, 420, 447, 461, 473, 479, 494, 514, 524, 527, 563, 622, 639, 685, 736]}, "(0, 0, ζ)": {"ζ = 0": [0, 0, 0, 155, 174, 175, 185, 193, 200, 205, 210, 245, 282, 289, 307, 314, 354, 364, 367, 368, 372, 374, 391, 397, 407, 413, 429, 430, 434, 443, 454, 476, 489, 505, 516, 524, 542, 573, 576, 654, 685, 776], "ζ = 1/2*": [86, 88, 124, 148, 162, 191, 206, 210, 215, 220, 221, 235, 280, 300, 321, 329, 363, 365, 370, 371, 371, 381, 385, 389, 391, 406, 408, 427, 437, 448, 457, 465, 489, 490, 509, 530, 541, 572, 590, 656, 686, 757], "ζ = 1": [79, 122, 135, 146, 174, 203, 220, 233, 250, 252, 269, 281, 283, 299, 304, 316, 332, 347, 349, 373, 383, 389, 394, 394, 404, 409, 412, 413, 420, 447, 461, 473, 479, 494, 514, 524, 527, 563, 622, 639, 685, 736]}}, "density_of_states": {"bin_width_cm-1": 40, "percent_of_modes": [0, 1, 3, 6, 7, 8, 4, 5, 9, 15, 11, 7, 6, 4, 4, 2, 5, 2, 1, 0]}, "mean_frequency_cm-1": 372, "mean_frequency_by_element_cm-1": {"Mg": 332, "Ti": 277, "O": 430}, "debye_temperature_of_the_mean_frequency_K": 714, "widest_gap_cm-1": 0, "zero_point_energy_meV_per_atom": 69.2, "vibrational_free_energy_meV_per_atom": {"50 K": 69, "100 K": 68, "200 K": 62, "298 K": 49, "600 K": -28, "1000 K": -185}, "vibrational_entropy_J_per_K_mol_atoms": {"50 K": 0.5, "100 K": 2.8, "200 K": 9.7, "298 K": 16.4, "600 K": 31.3, "1000 K": 43.5}, "isochoric_heat_capacity_J_per_K_mol_atoms": {"50 K": 1.4, "100 K": 5.9, "200 K": 14.4, "298 K": 18.9, "600 K": 23.1, "1000 K": 24.3}, "isochoric_specific_heat_at_298_K_J_per_g_K": 0.718, "mean_on_site_force_constant_N_per_m": {"Mg": 175, "Ti": 275, "O": 193}, "rms_displacement_along_one_axis_at_298_K_Å": {"Mg": 0.075, "Ti": 0.071, "O": 0.077}, "rms_displacement_along_one_axis_at_0_K_Å": {"Mg": 0.05, "Ti": 0.041, "O": 0.054}, "rms_displacement_by_axis_at_298_K_Å": {"Mg": {"a": 0.078, "b": 0.075, "c": 0.07}, "Ti": {"a": 0.078, "b": 0.073, "c": 0.061}, "O": {"a": 0.08, "b": 0.079, "c": 0.07}}}, "structure": {"cell": {"a": 5.938, "b": 6.004, "c": 8.706}, "sites": [["Mg", "4a", 0, 0, 0], ["Ti", "4c", 0.25, 0.25, 0.25], ["Ti", "4e", 0, 0.25, 0.6215], ["O", "8h", 0, 0.0031, 0.2389], ["O", "8i", 0.2435, 0.25, 0.0207]], "relaxed_in": "r²SCAN+U (U = 1.4 eV on Ti)", "starting_structure": "a calculated one from the Materials Project"}, "ground_state": {"method": "r²SCAN+U", "program": "dft", "energy_above_hull_meV_per_atom": 60, "magnetic_order": "antiferromagnetic"}, "notes_on_the_results": {"notes": ["The zone's boundary is listed only where a wave doubles the cell. The softest mode there has 59% of its kinetic energy on Ti and 34% on O, and moves the atoms mostly along a.", "The spectrum has no gap wider than 6 cm⁻¹.", "The forces are those of its calculated antiferromagnetic order at 0 K.", "The remaining notes are on the crystal's structure and ground state.", "The crystal lies 60 meV per atom above another structure of this formula, one from the Materials Project in space group P4_1."]}, "run_times": {"this_property": ["r²SCAN+U single point, 108 runs (spin-polarised): from 36 s (14 atoms, 6×6×6 k-mesh) to 3.4 min (28 atoms, 108 k-points) on 16 vCPUs, summing to 3.2 h.", "PBEsol+U single point, 4 runs (14 atoms, spin-polarised): from 14 s (45 k-points, light settings) to 28 s (72 k-points) on 4 vCPUs (Intel Xeon), summing to 77 s.", "PBEsol+U single point (14 atoms, 245 k-points, spin-polarised): 26 s on 16 vCPUs (Intel Xeon).", "PBEsol+U search for the lowest filling of the orbitals, 2 runs (14 atoms, 16 k-points, spin-polarised, light settings): 9 to 27 s each on 4 vCPUs.", "PBEsol+U relaxation (14 atoms, 72 k-points, spin-polarised, 6 steps): 16 s on 16 vCPUs (Intel Xeon).", "PBEsol+U single point with band energies, 2 runs (14 atoms, 245 k-points, spin-polarised): 25 s (bands at 135 k-points) and 31 s (bands at 80 k-points) on 16 vCPUs (Intel Xeon).", "PBEsol+U DFPT permittivity and Born charges with their ground state (14 atoms, 5×5×5 k-mesh, further k-points of its own for the field's response, spin-polarised): 4.9 min on 16 vCPUs (Intel Xeon).", "phonopy, phonon spectrum and thermal properties from given force constants (14 atoms): 27 s on 4 vCPUs (Intel Xeon).", "phonopy, phonon density of states from given force constants (14 atoms): 12 s on 4 vCPUs (Intel Xeon).", "phonopy, phonon dispersion from given force constants (14 atoms): 1 s on 4 vCPUs (Intel Xeon).", "Together these used 54 vCPU-hours."]}}